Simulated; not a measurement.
{"formula": "Mn2Pd3Ag", "space_group": "P4/mmm", "property": "magnetic ground state among collinear orders", "method": {"name": "r²SCAN", "program": "dft", "known_error": "On metals of V to Ni other than oxides and halides in our tests, it told rightly whether a magnet has a net moment or is an antiferromagnet in 82 of 96, made strong magnets' net moments 14% too large on average, and gave moments to 13 of 22 that have no magnetic order. Its competing phases and elements may have used any of our builds. Put on one zero, their energies agreed within 0.13 meV per atom in nine of ten, but about one magnetic run in fifty ended in another state."}, "notes": ["The moments are spins alone, and a site's is that within a sphere whose radius is about 0.4 of its atom's shortest bond.", "Plain r²SCAN's moments in the antiferromagnetic metals that we tested were about right where the measured ones are large, but 1 to 2 μB too high where those are about 2 μB or less. Plain r²SCAN also gives moments, small or large, to many metals that have no magnetic order.", "r²SCAN's large moments on Mn made several metals' volumes over 5% too large in our tests."], "caution": "Some of these results are doubtful; see the notes after them.", "structure": {"cell": {"a": 2.865, "c": 11.105}, "sites": [["Mn", "2g", 0, 0, 0.1634], ["Pd", "1c", 0.5, 0.5, 0], ["Pd", "2h", 0.5, 0.5, 0.3179], ["Ag", "1b", 0, 0, 0.5]], "relaxed_in": "r²SCAN", "starting_structure": "a calculated one from the Alexandria database"}, "values": {"magnetic_order": "antiferromagnetic", "kind_of_order_is_decided_in_this_method": true, "net_moment_μB_per_formula_unit": 0.0, "site_moments_μB": {"Mn": [4.09, -4.09]}, "list_of_orders": [{"order": "the ground state's order (spins opposed in all of the Mn–Mn pairs at 2.87 Å, none at 3.63 Å and none at 7.48 Å)", "energy_meV_per_magnetic_atom": -191}, {"order": "spins opposed in all of the Mn–Mn pairs at 2.87 Å, none at 3.63 Å and all at 7.48 Å", "energy_meV_per_magnetic_atom": -173}, {"order": "spins opposed in all of the Mn–Mn pairs at 2.87 Å, all at 3.63 Å and all at 7.48 Å", "energy_meV_per_magnetic_atom": -113}, {"order": "spins opposed in half of the Mn–Mn pairs at 2.87 Å, all at 3.63 Å and none at 7.48 Å", "energy_meV_per_magnetic_atom": -14.9}, {"order": "parallel spins", "energy_meV_per_magnetic_atom": 0}]}, "ground_state": {"method": "r²SCAN", "program": "dft", "energy_above_hull_meV_per_atom": 5}, "notes_on_the_results": {"notes": ["By their coarse meshes of k-points, the list's energies can be several meV off.", "Spins are opposed in all of the Mn–Mn pairs at 2.87 Å and in none at 3.63 Å. The spins form alternating (110) layers, 2.0 Å apart.", "This is the lowest state found from 20 collinear starts. The list's distances and energies, per Mn, are from rougher runs with fewer k-points, on one structure close to the final one. With the two compared states relaxed and with the full k-points, this state lies 146 meV per Mn below parallel spins. The list leaves out further states, from 0.0 up."]}}